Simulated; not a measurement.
{"formula": "MgCd2ZnO4", "space_group": "Imma", "property": "point defect", "of": {"defect": "interstitial H"}, "method": {"name": "r²SCAN supercell at one k-point, searched from several starting structures in PBEsol, relaxed in VASP, given its energies by single points in our DFT code, corrected for its size, and set against HSE06's band edges", "program": "VASP 6.6.1 for the supercells' structures, with our DFT code for their energies, our DFT code for the band edges and the permittivity, and pydefect 0.10.1 for the correction", "known_error": "Hydrogen's levels were 0.07 eV from measured ones on average in eight semiconductors; formation energies were 0.5 eV off for Schottky and Frenkel pairs, nearly all in halides, and a like calculation of neutral oxygen vacancies was 0.8 eV off. All those tests but the oxygen vacancies' had VASP's energies for the supercells, and not our DFT code's. The cells weren't relaxed again in our DFT code, which would usually change the energies only slightly."}, "notes": ["Charges from +1 to −1 were calculated, in a supercell of 96 atoms whose images lie 11.0 Å apart. There, at one mean-value k-point, away from Γ, VASP relaxed twelve defect structures with PBEsol, and then, with r²SCAN, the best at each charge that the defect held. A relaxation stops, often at its first step in the second functional, once it is predicted to gain under 4 meV more in the first or 8 meV in the second, and that gain is counted. One that runs out of steps may have up to 50 meV left. The size correction (after Kumagai and Oba) uses a static permittivity of 17.7 to 18.5 by axis.", "Only its likeliest places were calculated, so a lower one may have been missed. Only the nearest neighbours are listed, so longer bonds may be left out.", "The remaining notes are on the crystal's structure and ground state.", "The gap of an oxide of Zn, Cd, In or tetravalent Sn in r²SCAN is often half the real one."], "caution": "Some of these results are doubtful; see the notes after them.", "structure": {"cell": {"a": 6.327, "b": 6.345, "c": 8.975}, "sites": [["Mg", "4c", 0.25, 0.25, 0.25], ["Cd", "4a", 0, 0, 0], ["Cd", "4d", 0.25, 0.25, 0.75], ["Zn", "4b", 0, 0, 0.5], ["O", "8h", 0, 0.0206, 0.2577], ["O", "8i", 0.2314, 0.25, 0.4894]], "relaxed_in": "r²SCAN", "starting_structure": "a calculated one from the Alexandria database"}, "values": {"host_band_gap_eV": 1.92, "stable_charges": [1, 0], "transition_levels": [{"charges": "+1/0", "above_valence_band_eV": 1.92, "below_conduction_band_eV": 0.01, "kind": "shallow donor"}], "formation_energy_with_fermi_level_at_valence_band_top_eV": {"+1": -0.79, "0": 1.13}, "formation_energy_with_fermi_level_in_mid_gap_eV": 0.18, "growth_for_these_energies": {"favours_the_defect": "most", "chemical_potentials_from_elements_at_0_K_eV": {"H": -0.71}, "in_equilibrium_with": ["H₂ gas at 1000 K and 1 bar"]}}, "ground_state": {"method": "r²SCAN", "program": "our DFT code", "energy_above_hull_meV_per_atom": 77, "magnetic_order": "none"}, "notes_on_the_results": {"notes": ["Aligned by the mean electrostatic potential, HSE06's valence-band top lies 0.81 eV below r²SCAN's, and its conduction-band bottom 0.15 eV above r²SCAN's, whose gap is 0.96 eV with the supercell's settings. Unless it is said below, a deep level stays put while those edges move, so its depth changes by that edge's shift.", "The formation energies and levels are from single points in our DFT code with r²SCAN, at the same k-point, on the structures that VASP relaxed: the perfect cell's and the defect's at charges of +1, 0 and −1. The elements' energies are our DFT code's too, as the chemical potentials are. The structures, the spins, the orbitals that decide which states count and the band masses are VASP's. So are r²SCAN's own gap and band edges above.", "The level (+1/0) is shallow: no deeper state of its electron was found by a search that began in PBEsol, and a hydrogen-like model with a calculated band mass of 0.21 free-electron masses binds it by under 0.01 eV.", "At a charge of +1, it has 1 O at 0.99 Å.", "With the Fermi level at the valence-band top, the formation energy is 5.39 eV at a charge of −1. By these runs that charge is never stable, and in a larger cell the defect may not keep it.", "H₂ is taken as no richer than at 1000 K and 1 bar, and all else is at 0 K. Steam and hydrogen's other gaseous compounds are counted only as solids at 0 K, so in a crystal that hydrogen reduces easily the true formation energy is higher. With the Fermi level less than 0.79 eV above the valence-band top its energy is below zero, so it would form until it had pushed the Fermi level back."]}, "run_times": {"this_property": ["Our DFT code, r²SCAN single point, 5 runs: from 14 s (16 atoms, 4×4×4 k-mesh) to 2.3 min (97 atoms, 1 k-point, spin-polarised) on 4 vCPUs (Intel Xeon), summing to 6.4 min.", "Our DFT code, HSE06 single point with band energies, 2 runs (16 atoms, 75 k-points): 45 s (bands at 3 k-points) and 59 s (bands at 1 k-point) on 16 vCPUs (AMD EPYC).", "Our DFT code, r²SCAN single point with band energies (16 atoms, 5×5×5 k-mesh, bands at 4 k-points): 6 s on 16 vCPUs (AMD EPYC).", "Our DFT code, r²SCAN DFPT Γ-point phonons, permittivity and Born charges with their ground state (16 atoms, 5×5×5 k-mesh, 7×7×7 k-mesh for the density and further k-points of its own for the field's response): 96 s on 16 vCPUs (AMD EPYC).", "pydefect, finite-size charge corrections, 12 runs: 2 s each on 4 vCPUs (Intel Xeon), summing to 24 s.", "Its runs, timed or not, include those on the perfect crystal, and any on an element, but not those behind its hull of competing phases."]}}